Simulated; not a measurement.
{"formula": "Ho2SiO5", "space_group": "P2_1/c", "property": "lattice thermal conductivity", "of": {"temperature_K": 300}, "method": {"name": "the phonons' Boltzmann equation with three-phonon, four-phonon and isotope scattering, and wave-like tunnelling between branches, on forces from r²SCAN", "program": "Our DFT code, phono3py 4.13 and FourPhonon 1.3, with our own scripts for the force constants", "known_error": "In our test of r²SCAN near 300 K on 44 crystals that are bonded in three dimensions, it lay typically 13% above single crystals' measured values and 50% above polycrystals', and one in ten was off by a factor of 2."}, "notes": ["The conductivity is a mean over directions, for the perfect lattice as it is at 0 K, whether or not that survives to this temperature.", "The force constants were fitted to the forces in 70 randomly displaced supercells, with Born charges found by perturbation theory in our DFT code with r²SCAN.", "The strongest bonds set the cubic forces' share, which says little of a loosely held atom.", "The carriers' medians are weighted by the heat that each mode carries, and that of the free path needn't be the product of the other two. These medians follow whichever modes still carry the heat, so more scattering can raise them.", "Branches are counted from the lowest at each wavevector.", "The phonons' mesh has 175 wavevectors, and a listed mode's share of the heat is that of all its equivalent wavevectors together. The modes nearest Γ also stand for the longer waves that the mesh misses, so their shares, and those of the lowest frequencies, depend on the mesh.", "Tunnelling between branches is in the conductivity, and is left out of the shares of the heat and of the medians.", "The 4f levels of Ho, which scatter phonons and hold heat in a real crystal, are left out.", "An element's sites are numbered in the order in which the structure lists them.", "Wavevectors q are in the reciprocal axes of the conventional cell.", "Our tests of these vibrations against measurement had no crystal with a partly filled 4f shell in the core.", "The remaining notes are on the crystal's structure and ground state.", "A real form can lie above another if it is made at high pressure or temperature. DFT can also misrank two forms, as r²SCAN puts rutile above anatase, and hcp Co above bcc.", "Ho is calculated as trivalent, with its 4f electrons held in the core, so their moment and levels are left out. Its PAW file is pslibrary's, regenerated with an added f projector that was set by agreement with VASP.", "The gap in r²SCAN is usually too narrow, but the 4f levels that are left out, above all Pr's and Tb's, can really lie inside a wide gap, and make the real one narrower still."], "caution": "The crystal's structure or ground state is in some doubt; see the notes after the results.", "structure": {"cell": {"a": 9.008, "b": 6.806, "c": 6.653, "beta": 105.77}, "sites": [["Ho", "4e", 0.0286, 0.125, 0.232], ["Ho", "4e", 0.3745, 0.139, 0.0573], ["Si", "4e", 0.2993, 0.5893, 0.0259], ["O", "4e", 0.1141, 0.1184, 0.9391], ["O", "4e", 0.1142, 0.6357, 0.9908], ["O", "4e", 0.2916, 0.0716, 0.3372], ["O", "4e", 0.3749, 0.0508, 0.7248], ["O", "4e", 0.3953, 0.7153, 0.5187]], "relaxed_in": "r²SCAN", "starting_structure": "a measured one from the Crystallography Open Database"}, "values": {"conductivity_W_per_m_K": 2.6, "conductivity_by_axis_W_per_m_K": {"a": 2.2, "b": 2.8, "c": 3.0}, "principal_conductivities_W_per_m_K": [2.0, 2.8, 3.0], "isotopically_pure_conductivity_W_per_m_K": 2.6, "conductivity_in_100_nm_grains_W_per_m_K": 2.1, "conductivity_by_axis_within_one_100_nm_grain_W_per_m_K": {"a": 1.8, "b": 2.3, "c": 2.4}, "frequency_below_which_heat_is_carried_in_100_nm_grains_cm-1": {"50%": 66, "90%": 281}, "percent_of_heat_by_the_lowest_three_branches_in_100_nm_grains": 59, "lattice_thermal_diffusivity_mm2_per_s": 1.1, "isochoric_heat_capacity_MJ_per_m3_K": 2.45, "heat_carriers": {"median_free_path_nm": 19, "median_speed_km_per_s": 2.7, "median_lifetime_ps": 6.7, "percent_of_heat_capacity_that_carries_half_the_heat": 0.62}, "frequency_below_which_heat_is_carried_cm-1": {"50%": 56, "90%": 210}, "percent_of_heat_by_frequency_cm-1": {"0 to 50": 41, "50 to 100": 36, "100 to 150": 9, "150 to 200": 4, "200 to 250": 2, "250 to 300": 2, "300 to 350": 1, "350 to 400": 1, "over 400": 5}, "percent_of_heat_by_branch": {"1": 20, "2": 29, "3": 19, "4": 4, "5": 1, "6": 1, "7 to 96": 26}, "modes_that_carry_the_most_heat": [{"branch": 2, "at": "q = (0, 1/5, 0)", "equivalent_wavevectors": 2, "frequency_cm-1": 32, "speed_km_per_s": 3.1, "lifetime_ps": 36, "percent_of_heat": 4.5}, {"branch": 1, "at": "q = (1/5, 0, −1/7)", "equivalent_wavevectors": 2, "frequency_cm-1": 30, "speed_km_per_s": 3.2, "lifetime_ps": 38, "percent_of_heat": 3.7}, {"branch": 3, "at": "q = (0, 1/5, 0)", "equivalent_wavevectors": 2, "frequency_cm-1": 56, "speed_km_per_s": 5.2, "lifetime_ps": 10, "percent_of_heat": 3.6}, {"branch": 3, "at": "q = (1/5, 0, 0)", "equivalent_wavevectors": 2, "frequency_cm-1": 41, "speed_km_per_s": 5.0, "lifetime_ps": 14, "percent_of_heat": 3.0}, {"branch": 3, "at": "q = (0, 1/5, 1/7)", "equivalent_wavevectors": 4, "frequency_cm-1": 68, "speed_km_per_s": 4.3, "lifetime_ps": 7.4, "percent_of_heat": 2.7}, {"branch": 3, "at": "q = (0, 0, 1/7)", "equivalent_wavevectors": 2, "frequency_cm-1": 42, "speed_km_per_s": 5.4, "lifetime_ps": 10, "percent_of_heat": 2.6}, {"branch": 2, "at": "q = (1/5, 1/5, 0)", "equivalent_wavevectors": 4, "frequency_cm-1": 38, "speed_km_per_s": 2.8, "lifetime_ps": 17, "percent_of_heat": 2.6}, {"branch": 2, "at": "q = (1/5, 0, −1/7)", "equivalent_wavevectors": 2, "frequency_cm-1": 31, "speed_km_per_s": 3.2, "lifetime_ps": 26, "percent_of_heat": 2.4}], "heat_capacity_weighted_anharmonic_linewidth_percent_of_frequency": 2.5, "cubic_forces_at_classical_thermal_displacements_percent_of_harmonic": 13, "four_phonon_percent_of_heat_carrying_phonons_scattering": 9, "tunnelling_percent_of_conductivity": 18}, "ground_state": {"method": "r²SCAN", "program": "our DFT code", "energy_above_hull_meV_per_atom": 11, "magnetic_order_without_4f_moments": "none"}, "notes_on_the_results": {"notes": ["The direction of the lowest principal value lies 12° from the normal to b and c.", "The conductivity would be 8% higher without four-phonon scattering, and unchanged in the relaxation-time approximation.", "Our own correction for the longest sound waves, which phono3py's mesh samples poorly, gives 15% of the conductivity.", "The grains' walls are taken to scatter every phonon. The conductivity in grains includes 0.48 W/(m K) of tunnelling, which was calculated again with the walls' scattering added to the modes' widths. The values by axis within one grain include tunnelling.", "Tunnelling isn't calculated again for the mean values without four-phonon scattering and with one isotope of each element, but is held at 0.48 W/(m K).", "By the fitted force constants, the lowest optical mode at Γ is 67 cm⁻¹, with 51% of its kinetic energy on Ho (50% on Ho2) and 40% on O (20% on O5 and 18% on O4); and the lowest mode of the waves that double the cell, at q = (1/2, 0, 0), is 37 cm⁻¹, moving the atoms mostly along c, with 84% of its kinetic energy on Ho (42% on Ho2 and 41% on Ho1) and 13% on O. Under 40 cm⁻¹ the fit can be off by tens of cm⁻¹, and can hide a weak instability. A mode can be low because its atoms are heavy, so these shares needn't show which atom is held most loosely.", "A separate calculation of its harmonic spectrum, by frozen waves, found no imaginary mode at its own wavevectors.", "The remaining notes are on the crystal's structure and ground state.", "The crystal lies 11 meV per atom above another structure of this formula, one built by analogy with a form of Dy₂SiO₅, in space group C2/c."]}, "run_times": {"this_property": ["Drawing of randomly displaced supercells: 4 s on 4 vCPUs (AMD EPYC).", "Our DFT code, r²SCAN single point, 74 runs: from 9 s (96 atoms, 4 k-points) to 60 s (160 atoms, 2 k-points) on 16 vCPUs, summing to 26 min.", "Our DFT code, r²SCAN DFPT permittivity and Born charges with their ground state (32 atoms, 24 k-points, 96-point k-mesh for the field's response in a reduced basis): 2.6 min on 16 vCPUs (AMD EPYC).", "phono3py and FourPhonon, phonon Boltzmann transport with three-phonon scattering and randomly sampled four-phonon processes, after a fit of force constants to given forces (32 atoms, 175 three-phonon q-points): 11 min on 16 vCPUs (AMD EPYC).", "Together these used 10 vCPU-hours."]}}